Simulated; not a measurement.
{"formula": "EuTl3", "space_group": "P6_3/mmc", "property": "electric field gradients and quadrupole couplings", "method": {"name": "r²SCAN", "program": "dft", "known_error": "In our tests on 74 crystals, none a known magnet or with a U, 83 quadrupole couplings lay typically 10% from the measured ones, but small ones can be far off, and in four salts with nearly degenerate d orbitals Fe's Mössbauer splittings were mostly 1.6 to 3 times too large."}, "notes": ["The gradients are for atoms at rest. Vzz is the tensor's principal value of largest size. A coupling is the size of eQVzz/h, for the isotope's tabulated quadrupole moment Q (Stone, IAEA, INDC(NDS)-0833, 2021).", "Spin–orbit coupling is left out, which can move the gradients at and beside Eu and Tl. In our tests it moved some heavy elements' by next to nothing, and Bi's in Bi₂Se₃ by over half.", "We haven't compared a gradient at Eu with measurement, so the known error doesn't cover it.", "We haven't compared a gradient at Tl with measurement, so the known error doesn't cover it.", "The gradients are those of the magnetic state, whose order, uneven filling of the orbitals or slight distortion can give a site a gradient or an asymmetry that the structure's symmetry forbids. Where it makes a site's atoms differ, the largest is given. An NQR line leaves out the hyperfine field of that order, which would split it.", "The remaining notes are on the crystal's structure and ground state.", "A real form can lie above another if it is made at high pressure or temperature. DFT can also misrank two forms, as r²SCAN puts rutile above anatase, and hcp Co above bcc.", "r²SCAN puts Eu's filled 4f levels too high, which narrows the gap of a compound of divalent Eu or closes it, and its volume can be 5% too small.", "r²SCAN can choose the wrong magnetic order in a metal."], "caution": "Some of these results are doubtful; see the notes after them.", "structure": {"cell": {"a": 7.062, "c": 5.314}, "sites": [["Eu", "2c", "1/3", "2/3", 0.25], ["Tl", "6h", 0.838, 0.676, 0.25]], "relaxed_in": "r²SCAN", "starting_structure": "a calculated one from the Materials Project"}, "values": {"sites": {"Eu": {"Vzz_1e21_V_per_m2": 2.7, "asymmetry": 0.15, "Vzz_axis": "along c", "isotope": "151Eu", "quadrupole_coupling_size_MHz": 59.0, "highest_NQR_line_MHz": 17.6}, "Tl": {"Vzz_1e21_V_per_m2": 14.2, "asymmetry": 0.44}}}, "ground_state": {"method": "r²SCAN", "program": "dft", "energy_above_hull_meV_per_atom": 8, "magnetic_order": "antiferromagnetic"}, "notes_on_the_results": {"notes": ["At Eu, a coarser mesh of k-points changes the gradient by 5%.", "At Tl, a coarser mesh of k-points may change the gradient by up to a quarter, or by 0.04 × 10²¹ V/m² where it is small.", "The remaining notes are on the crystal's structure and ground state.", "The crystal lies 8 meV per atom above another structure of this formula, one from the Materials Project in space group Pm-3m.", "In its magnetic order, a distortion strains the crystal by up to 0.2% and shifts atoms by up to 0.01 Å, which is averaged out in the structure that is given."]}, "run_times": {"this_property": ["r²SCAN single point with electric field gradients, 2 runs (16 atoms, spin-polarised): 40 s (210 k-points) and 72 s (432 k-points) on 16 vCPUs (AMD EPYC)."]}}